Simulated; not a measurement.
{"formula": "Sr2ErGaS5", "space_group": "Cmc2_1", "property": "band gap", "method": {"name": "HSE06, without phonons or spin–orbit coupling", "program": "our DFT code", "known_error": "In our tests on six semiconductors with 4f electrons in the core, HSE06's gap was narrower than the measured one, mostly an edge of absorption, by 0.35 eV on average and by up to 0.6."}, "notes": ["Real 4f levels can lie within the gap, and absorb light below it.", "The remaining notes are on the crystal's structure and ground state.", "Er is calculated as trivalent, with its 4f electrons held in the core, so their moment and levels are left out. Its PAW file is pslibrary's, regenerated with an added f projector that was set by agreement with VASP."], "structure": {"cell": {"a": 3.923, "b": 17.711, "c": 12.343}, "sites": [["Sr", "4a", 0, 0.1163, 0], ["Sr", "4a", 0, 0.1269, 0.358], ["Er", "4a", 0, 0.2074, 0.655], ["Ga", "4a", 0, 0.4432, 0.2504], ["S", "4a", 0, 0.0452, 0.6466], ["S", "4a", 0, 0.2933, 0.0094], ["S", "4a", 0, 0.3177, 0.3087], ["S", "4a", 0, 0.3536, 0.6761], ["S", "4a", 0, 0.4979, 0.9086]], "relaxed_in": "r²SCAN", "starting_structure": "a calculated one from the Alexandria database"}, "values": {"band_gap_eV": 2.88, "gap_type": "direct", "valence_top_at": "Γ", "conduction_bottom_at": "Γ", "least_direct_gap_eV": 2.88}, "ground_state": {"method": "r²SCAN", "program": "our DFT code", "energy_above_hull_meV_per_atom": 17, "band_gap_eV": 2.27, "magnetic_order_without_4f_moments": "none"}, "run_times": {"this_property": ["Our DFT code, HSE06 single point with band energies (18 atoms, 24 k-points, bands at 2 k-points): 2.0 min on 16 vCPUs (AMD EPYC)."]}}